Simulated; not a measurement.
{"formula": "Ba2Sr2La2Cu6O13", "space_group": "Fmm2", "property": "magnetic ground state among collinear orders", "method": {"name": "r²SCAN+U (U = 3 eV on Cu)", "program": "dft", "known_error": "It can choose the wrong order, or give one to a crystal that really has none, and on three antiferromagnets of divalent Cu in our tests, r²SCAN with a U made the strongest coupling 1.3 to 1.9 times the measured one. Its competing phases and elements may have used any of our builds. Put on one zero, their energies agreed within 0.13 meV per atom in nine of ten, but about one magnetic run in fifty ended in another state."}, "notes": ["The moments are spins alone, and a site's is that within a sphere whose radius is about 0.4 of its atom's shortest bond.", "A label such as Cu1 counts that element's sites, in the structure's order.", "In our tests on ten oxides and oxychlorides of divalent Cu, the gap in r²SCAN with a U missed measured ones by 0.4 eV on average, and was from 1.0 too narrow to 0.4 too wide."], "caution": "Some of these results are doubtful; see the notes after them.", "values": {"magnetic_order": "antiferromagnetic", "kind_of_order_is_decided_in_this_method": false, "net_moment_μB_per_formula_unit": 0.0, "site_moments_μB": {"Cu1": [0.43, -0.43], "Cu2": [0.59, -0.59], "Cu3": [0.6, -0.6], "O8": [0.06, -0.06], "O9": [0.06, -0.06]}, "list_of_orders": [{"order": "the ground state's order (spins opposed in all of the Cu2–Cu3 pairs at 3.65 Å, all of the Cu1–Cu1 pairs at 3.78 Å, all of the Cu2–Cu2 pairs at 3.86 Å, all of the Cu3–Cu3 pairs at 3.86 Å, none of the Cu1–Cu3 pairs at 3.91 Å and none of the Cu1–Cu2 pairs at 4.16 Å)", "energy_meV_per_magnetic_atom": -125}, {"order": "spins opposed in all of the Cu2–Cu3 pairs at 3.65 Å, all of the Cu1–Cu1 pairs at 3.78 Å, all of the Cu2–Cu2 pairs at 3.86 Å, all of the Cu3–Cu3 pairs at 3.86 Å, none of the Cu1–Cu3 pairs at 3.91 Å and all of the Cu1–Cu2 pairs at 4.16 Å", "energy_meV_per_magnetic_atom": -125}, {"order": "spins opposed in all of the Cu2–Cu3 pairs at 3.65 Å, all of the Cu1–Cu1 pairs at 3.78 Å, all of the Cu2–Cu2 pairs at 3.86 Å, all of the Cu3–Cu3 pairs at 3.86 Å, all of the Cu1–Cu3 pairs at 3.91 Å and none of the Cu1–Cu2 pairs at 4.16 Å", "energy_meV_per_magnetic_atom": -125}, {"order": "spins opposed in all of the Cu2–Cu3 pairs at 3.65 Å, all of the Cu1–Cu1 pairs at 3.78 Å, all of the Cu2–Cu2 pairs at 3.86 Å, all of the Cu3–Cu3 pairs at 3.86 Å, all of the Cu1–Cu3 pairs at 3.91 Å and all of the Cu1–Cu2 pairs at 4.16 Å", "energy_meV_per_magnetic_atom": -124}, {"order": "parallel spins (0.5 μB on only 2/3 of the Cu)", "energy_meV_per_magnetic_atom": 0}]}, "structure": {"cell": {"a": 7.717, "b": 7.907, "c": 23.447}, "sites": [["Ba", "8d", 0.2446, 0, 0], ["Sr", "8d", 0.2474, 0, 0.1903], ["La", "8d", 0.2503, 0, 0.8415], ["Cu", "8c", 0, 0.2355, 0.0961], ["Cu", "8c", 0, 0.249, 0.4186], ["Cu", "8c", 0, 0.2483, 0.7637], ["O", "4a", 0, 0, 0.1084], ["O", "4a", 0, 0, 0.2699], ["O", "4a", 0, 0, 0.4091], ["O", "4a", 0, 0, 0.7769], ["O", "4a", 0, 0, 0.9108], ["O", "8b", 0.25, 0.25, 0.2735], ["O", "8b", 0.25, 0.25, 0.4085], ["O", "8c", 0, 0.2064, 0.6705], ["O", "8c", 0, 0.2359, 0.5188]], "relaxed_in": "r²SCAN+U (U = 3 eV on Cu)", "starting_structure": "a calculated one from the Materials Project"}, "ground_state": {"method": "r²SCAN+U", "program": "dft", "energy_above_hull_meV_per_atom": 27}, "notes_on_the_results": {"notes": ["By their coarse meshes of k-points, the list's energies can be several meV off.", "The magnetic order is undecided, since the states that were compared may fill their orbitals differently. The values are for the one that ends lowest. Spins are opposed in all of the Cu2–Cu3 pairs at 3.63 Å and in all of the Cu1–Cu1 pairs at 3.72 Å. The pairs that O bridges at over 140° are Cu–O–Cu at 3.72 to 3.98 Å (162 to 172°), all opposed; Cu–O–Cu at 3.93 Å (157 to 167°), half opposed; and Cu–O–Cu at 4.16 Å (170°), all parallel.", "This is the lowest state found from 46 collinear starts. The list's distances and energies, per Cu, are from rougher runs with fewer k-points, on the structure relaxed from parallel spins. With the two compared states relaxed and with the full k-points, this state lies 130 meV per Cu below parallel spins. The list leaves out further states, from −124 up. In the list, the state at 0 is a metal.", "The search came this low only by relaxing an order from its own filling of the orbitals, with which the other states weren't tried. So the difference from them may not be a coupling of the spins, and the order is in doubt.", "The electrons with a U may settle in several states, and this is the lowest that a search found in this cell."]}}